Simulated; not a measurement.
{"formula": "Ag2V4O11", "space_group": "C2/m", "property": "point defect", "of": {"defect": "interstitial Ag"}, "method": {"name": "r²SCAN supercell at one k-point, searched from several starting structures in PBEsol, corrected for its size, and set against HSE06's band edges", "program": "VASP 6.6.1, with our DFT code for the band edges and the permittivity, and pydefect 0.10.1 for the correction"}, "notes": ["Charges from +3 to −1 were calculated, in a supercell of 102 atoms whose images lie 10.1 Å apart. There, at one mean-value k-point, away from Γ, VASP relaxed ten defect structures with PBEsol, and then, with r²SCAN, the best at each charge that the defect held. A relaxation stops, often at its first step in the second functional, once it is predicted to gain under 4 meV more in the first or 8 meV in the second, and that gain is counted. One that runs out of steps may have up to 50 meV left. The size correction (after Kumagai and Oba) uses a static permittivity of 10 to 51 by axis.", "Where Ag has a partly filled d or f shell, its levels are less sure, since r²SCAN misplaces such a shell.", "Only its likeliest places were calculated, so a lower one may have been missed. Only the nearest neighbours are listed, so longer bonds may be left out.", "The remaining notes are on the crystal's structure and ground state.", "r²SCAN puts Cu's and Ag's filled d levels too high, so such a compound's gap is typically 0.8 to 1.5 eV too narrow, and can close."], "caution": "Some of these results are doubtful; see the notes after them.", "structure": {"cell": {"a": 15.271, "b": 3.542, "c": 9.449, "beta": 127.24}, "sites": [["Ag", "4i", 0.1172, 0, 0.7261], ["V", "4i", 0.1461, 0, 0.15], ["V", "4i", 0.3663, 0, 0.5776], ["O", "2a", 0, 0, 0], ["O", "4i", 0.1652, 0, 0.4092], ["O", "4i", 0.1782, 0, 0.0172], ["O", "4i", 0.3187, 0, 0.3584], ["O", "4i", 0.3465, 0, 0.7819], ["O", "4i", 0.5005, 0, 0.3119]], "relaxed_in": "r²SCAN", "starting_structure": "a measured one from the Crystallography Open Database"}, "values": {"host_band_gap_eV": 1.9, "stable_charges": [1, 0], "transition_levels": [{"charges": "+1/0", "above_valence_band_eV": 1.87, "below_conduction_band_eV": 0.03, "kind": "shallow donor"}], "formation_energy_with_fermi_level_at_valence_band_top_eV": {"+1": -0.73, "0": 1.14}, "formation_energy_with_fermi_level_in_mid_gap_eV": 0.22, "growth_for_these_energies": {"chemical_potentials_from_elements_at_0_K_eV": {"Ag": 0.0}, "in_equilibrium_with": ["elemental Ag", "solid AgV₃O₈ from the Materials Project", "solid AgVO₃ from the Materials Project"]}}, "ground_state": {"method": "r²SCAN", "program": "our DFT code", "energy_above_hull_meV_per_atom": 4, "magnetic_order": "none"}, "notes_on_the_results": {"notes": ["Aligned by the mean electrostatic potential, HSE06's valence-band top lies 0.69 eV below r²SCAN's, and its conduction-band bottom 0.43 eV above r²SCAN's, whose gap is 0.78 eV with the supercell's settings. Unless it is said below, a deep level stays put while those edges move, so its depth changes by that edge's shift.", "The level (+1/0) is shallow: no deeper state of its electron was found by a search that began in PBEsol, and a hydrogen-like model with a calculated band mass of 1.5 free-electron masses binds it by roughly 0.027 eV.", "At a charge of +1, it has 4 O at 2.15 to 2.38 Å.", "By these energies the crystal can't form from O₂ at 1000 K and 1 bar (−1.10 eV for O), so, of the growths that its competing phases allow, the one that needs the least of that gas is taken, whether or not it is the best. These energies put the crystal 4 meV per atom above its competing phases of other formulas, which is within the functional's error, so it is taken as level with them, which narrows the chemical potentials' range or fixes them.", "With the Fermi level less than 0.73 eV above the valence-band top its energy is below zero, so it would form until it had pushed the Fermi level back."], "on_the_method": {"known_error": "This sort of defect wasn't checked systematically, but donors' levels deeper than 0.1 eV were 0.4 eV from measured ones on average, and anion vacancies' 0.6 eV; formation energies were 0.5 eV off for Schottky and Frenkel pairs, nearly all in halides, and a like calculation of neutral oxygen vacancies was 0.8 eV off."}}, "run_times": {"this_property": ["Our DFT code, r²SCAN single point (17 atoms, 48 k-points): 9 s on 4 vCPUs (AMD EPYC).", "Our DFT code, HSE06 single point with band energies (17 atoms, 81 k-points, bands at 8 k-points): 3.9 min on 16 vCPUs (AMD EPYC).", "Our DFT code, r²SCAN single point with band energies (17 atoms, 108 k-points, bands at 4 k-points): 21 s on 4 vCPUs (AMD EPYC).", "Our DFT code, r²SCAN DFPT Γ-point phonons, permittivity and Born charges with their ground state (17 atoms, 120 k-points, further k-points of its own for the field's response): 73 s on 16 vCPUs (AMD EPYC).", "pydefect, finite-size charge corrections, 10 runs: 2 to 3 s each on 4 vCPUs (AMD EPYC), summing to 29 s.", "Its runs, timed or not, include those on the perfect crystal, and any on an element, but not those behind its hull of competing phases."]}}